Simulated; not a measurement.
{"formula": "Sm2CdGe2", "space_group": "P4/mbm", "property": "orbital make-up of the electronic states", "method": {"name": "r²SCAN, with Löwdin's projections of the states", "program": "our DFT code", "known_error": "In our tests on 61 crystals, our DFT code and VASP agreed within 0.05 eV on a centre and 1 point on a share nine times in ten, but another choice of orbitals often changes a share by 10 to 60% of itself, and typically moves a centre by 0.1 eV, or by 0.3 for an early metal's d and 0.7 for a metal's p."}, "notes": ["Our DFT code projects the states on free atoms' orbitals, made orthogonal by Löwdin's method, and our own script averages over energy, so counts and shares are approximate.", "A shell's centre is the mean energy of the middle 80% of its filled states, over all its element's atoms, and its marks are the means around their 10% and 90% points. Its count includes its share of the bonds, so a formally empty shell has one too.", "In our tests against measurement (in arXiv:1505.05245 and arXiv:2007.11150), r²SCAN put the d states of Zn and Cd 1.6 to 3.2 eV too high.", "Energies are from the Fermi level, and states are counted down to −17 eV. A shell may have gaps between its marks, so its centre is a mean and needn't be a level. Weight in a distant band can pull a mark far out, and the centre too.", "Densities of states are of both spins, and are converged to about 5%, except beside narrow peaks and in dips. Those at the Fermi level are averaged over about 0.1 eV, so beside a steep edge they take in its tail.", "The rest of the states lies in shells that aren't named, such as most elements' outer s, or in no orbital, as between the atoms. Most metals' empty p shells aren't projected on, so their neighbours' counts and shares take in part of that weight.", "The d shell of Sm is wide enough to take in part of the neighbours' states, so its weight in the filled states and at the Fermi level can be too high.", "The remaining notes are on the crystal's structure and ground state.", "Sm is calculated as trivalent, with its 4f electrons held in the core, so their moment and levels are left out. Its PAW file is pslibrary's, regenerated with an added f projector that was set by agreement with VASP."], "values": {"filled_shells": {"Sm 5d": {"electrons_per_atom": 2.3, "centre_eV": -2.16, "lower_mark_eV": -7.1, "upper_mark_eV": -0.5}, "Cd 4d": {"electrons_per_atom": 9.9, "centre_eV": -9.08, "lower_mark_eV": -9.3, "upper_mark_eV": -8.8}, "Ge 4s": {"electrons_per_atom": 1.4, "centre_eV": -8.7, "lower_mark_eV": -10.3, "upper_mark_eV": -5.3}, "Ge 4p": {"electrons_per_atom": 3.1, "centre_eV": -2.59, "lower_mark_eV": -5.8, "upper_mark_eV": -1.0}}, "states_at_the_fermi_level_per_eV_per_atom": 0.32, "mean_states_per_eV_per_atom_in_ranges_from_the_fermi_level": {"−1.5 to 0 eV": 0.52, "−0.3 to 0 eV": 0.3, "0 to 0.3 eV": 0.28, "0 to 1.5 eV": 0.41}, "shares_at_the_fermi_level_percent": {"Sm 5d": 70, "Ge 4p": 20, "Cd 4d": 1, "the rest": 9}, "states_at_the_fermi_level_per_eV_per_atom_of_its_element": {"Sm 5d": 0.55, "Cd 4d": 0.012, "Ge 4s": 0.003, "Ge 4p": 0.16}}, "structure": {"cell": {"a": 7.404, "c": 4.279}, "sites": [["Sm", "4g", 0.1794, 0.6794, 0], ["Cd", "2b", 0, 0, 0.5], ["Ge", "4h", 0.3804, 0.8804, 0.5]], "relaxed_in": "r²SCAN", "starting_structure": "a calculated one from the Materials Project"}, "ground_state": {"method": "r²SCAN", "program": "our DFT code", "energy_above_hull_meV_per_atom": 0, "magnetic_order_without_4f_moments": "none"}, "notes_on_the_results": {"notes": ["Within 1.5 eV of the Fermi level the density of states, per eV and atom and averaged over about 0.1 eV, is highest (0.79) at −1.25 eV. Within 1.5 eV of the Fermi level it is lowest (0.21) at +0.35 eV."]}, "run_times": {"this_property": ["Our DFT code, r²SCAN single point with density of states (10 atoms, 200 k-points, 1,215-point k-mesh for the density of states): 21 s on 16 vCPUs (AMD EPYC)."]}}